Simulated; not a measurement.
{"formula": "Li2ZnSnSe4", "space_group": "Pc", "property": "relaxed structure and ground state", "method": {"name": "vdW-DF3-opt2", "program": "VASP 6.6.1", "in_general": "The crystal is relaxed with density functional theory in VASP, a plane-wave PAW code, using vdW-DF3-opt2, a nonlocal van der Waals functional, with spin. DFT starts from a learned potential's guess (PET-MAD or PET-OMat) where that lies near the starting structure, and from the starting structure too where the guess goes far. A few collinear magnetic orders are tried wherever a moment survives, and the relaxation keeps the starting symmetry unless such an order lowers it. All this is at 0 K, for perfectly ordered crystals, without zero-point energy, spin–orbit coupling or a Hubbard U. VASP gives the energies, forces and stresses, and our own optimiser moves the atoms and the cell, with the stress corrected for the finite cutoff."}, "values": {"volume_Å3_per_atom": 24.71, "density_g_per_cm3": 4.32, "formation_energy_eV_per_atom": -0.8, "band_gap_eV": 1.44, "least_direct_gap_eV": 1.44, "magnetic_order": "none"}, "structure": {"cell": {"a": 6.735, "b": 7.061, "c": 10.695, "beta": 128.98}, "sites": [["Li", "2a", 0, 0.1592, 0], ["Li", "2a", 0.2531, 0.335, 0.7555], ["Zn", "2a", 0.7468, 0.3257, 0.2508], ["Sn", "2a", 0.4995, 0.1717, 0.5027], ["Se", "2a", 0.1159, 0.1804, 0.5008], ["Se", "2a", 0.3768, 0.3311, 0.2478], ["Se", "2a", 0.629, 0.1707, 0.0061], ["Se", "2a", 0.8759, 0.3445, 0.7546]], "relaxed_in": "vdW-DF3-opt2", "starting_structure": "a measured one from the Crystallography Open Database", "before_relaxation": {"space_group": "Pc", "cell": {"a": 6.685, "b": 7.03, "c": 10.671, "beta": 128.74}, "sites": [["Li", "2a", 0, 0.159, 0], ["Li", "2a", 0.262, 0.3307, 0.766], ["Zn", "2a", 0.7396, 0.3249, 0.248], ["Sn", "2a", 0.4905, 0.1733, 0.4991], ["Se", "2a", 0.1115, 0.1819, 0.4969], ["Se", "2a", 0.3713, 0.329, 0.2493], ["Se", "2a", 0.6181, 0.165, 0.0036], ["Se", "2a", 0.8616, 0.343, 0.7473]]}}, "measured": ["Measured at an unlisted temperature: a = 6.685 Å, b = 7.030 Å, c = 10.671 Å and β = 128.74° (Zhang et al., Dalton Transactions, 2015; COD 7035178). The relaxed volume is 1.1% larger. In the measured cell, the relaxed fractional coordinates put every atom within 0.11 Å of its measured place."], "notes_on_the_results": {"notes": ["Relaxed Li₂ZnSnSe₄: space group Pc, 16 atoms in the primitive cell, 24.71 Å³ per atom, 4.32 g/cm³", "Neighbours: Li1 and Li2 have 4 Se at 2.51 to 2.56 Å [LiSe₄ tetrahedron, angles 106 to 113°]. Zn has 4 Se at 2.45 to 2.48 Å [ZnSe₄ tetrahedron, angles 106 to 114°]. Sn has 4 Se (2 at 2.56 and 2 at 2.57 Å) [SnSe₄ tetrahedron]. Se1, Se2, Se3 and Se4 have 1 Zn at 2.45 to 2.48 Å, 2 Li at 2.51 to 2.56 Å and 1 Sn at 2.56 to 2.57 Å.", "Formation energy: −0.800 eV per atom, from bcc Li (space group Im-3m), hcp Zn (space group P6_3/mmc), white Sn (space group I4_1/amd; vdW-DF3-opt2 puts this form 13 meV per atom lower than grey Sn) and trigonal Se (space group P3_121).", "Magnetism: no moments survive from a start with parallel spins.", "Band gap (vdW-DF3-opt2): 1.44 eV, direct, at Γ."]}, "run_times": {"this_calculation": ["VASP, vdW-DF3-opt2 single point, 2 runs (16 atoms): 41 s (12 k-points, spin-polarised, light settings) and 69 s (54 k-points) on 32 vCPUs.", "The learned potential PET-OMat, finite-difference Hessian to precondition DFT's relaxation (16 atoms): 10 s on 4 vCPUs (Intel Xeon).", "VASP, vdW-DF3-opt2 relaxation (16 atoms, 12 k-points, 3 steps): 73 s on 32 vCPUs (AMD EPYC).", "VASP, vdW-DF3-opt2 single point with band energies (16 atoms, 36 k-points, bands at 115 k-points): 7.8 min on 32 vCPUs (AMD EPYC).", "Together these used 5.8 vCPU-hours."]}}